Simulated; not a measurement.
{"formula": "CeCu5Au", "space_group": "Pnma", "property": "a calculation that gave no result", "of": {"calculation": "Bader's analysis"}, "method": {"name": "Bader's analysis, for the crystal as relaxed in r²SCAN", "program": "dft"}, "notes": ["The remaining notes are on the crystal's structure and ground state.", "r²SCAN leaves the 4f electron of trivalent Ce at the Fermi level, which can make an insulator a metal. A partly filled 4f shell has several states in r²SCAN, and a calculation can end in one that is up to 0.1 eV per atom above the lowest.", "r²SCAN can give a metal moments that are too large, or that the real one lacks, and can choose the wrong order."], "structure": {"cell": {"a": 8.202, "b": 5.019, "c": 10.337}, "sites": [["Ce", "4c", 0.2393, 0.25, 0.0641], ["Cu", "4c", 0.0881, 0.25, 0.5158], ["Cu", "4c", 0.185, 0.25, 0.7462], ["Cu", "4c", 0.4452, 0.25, 0.6083], ["Cu", "8d", 0.0655, 0.0003, 0.3131], ["Au", "4c", 0.3587, 0.25, 0.3631]], "relaxed_in": "r²SCAN", "starting_structure": "a measured one from the Crystallography Open Database"}, "ground_state": {"method": "r²SCAN", "program": "dft", "energy_above_hull_meV_per_atom": 0, "magnetic_order": "antiferromagnetic"}, "notes_on_the_results": {"notes": ["The DFT code has no result, since this run didn't finish."]}, "run_times": {"this_calculation": ["r²SCAN single point with Bader charges, with its SCF unconverged (56 atoms, 5×5×5 k-mesh, spin-polarised): 2.0 h on 32 vCPUs (Intel Xeon).", "r²SCAN single point with Bader charges, out of memory (56 atoms, 5×5×5 k-mesh, spin-polarised): 4 s on 32 vCPUs (Intel Xeon).", "r²SCAN single point with Bader charges, unfinished (56 atoms, 5×5×5 k-mesh, spin-polarised): 5.0 h on 32 vCPUs (Intel Xeon).", "Together these used 225 vCPU-hours."]}}